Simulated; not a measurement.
{"formula": "Ca2NpF8", "space_group": "I4/mmm", "property": "magnetic ground state among collinear orders", "method": {"name": "r²SCAN+U (U = 1 eV on Np)", "program": "dft", "known_error": "Our tests don't give its error for the magnetic order of a compound of Np or Pu, and it can choose the wrong order, or give one to a crystal that really has none."}, "notes": ["The moments are spins alone, and a site's is that within a sphere whose radius is about 0.4 of its atom's shortest bond.", "The values with spin–orbit coupling rest on a further run, with no atom moved and the spins started along c. All the others leave it out. A small change in an actinide's spin doesn't show that the coupling matters little.", "The moments on neptunium are the spins alone, without the orbital moment, which opposes the spin and is usually as large or larger. The real moments on neptunium, and their order, may be quite different, or they may vanish.", "With spin–orbit coupling a gap in r²SCAN+U is usually too narrow, so it needn't be nearer the real one than the gap without."], "caution": "Some of these results are doubtful; see the notes after them.", "values": {"magnetic_order": "ferromagnetic", "kind_of_order_is_decided_in_this_method": false, "net_moment_μB_per_formula_unit": 3.0, "magnetisation_T": 0.21, "site_moments_μB": {"Np": 2.64}, "with_spin_orbit": {"sizes_of_spin_moments_μB": {"Np": 2.53}, "net_spin_moment_μB_per_formula_unit": 2.88}, "without_it_on_the_same_k_points": {"sizes_of_spin_moments_μB": {"Np": 2.64}, "net_spin_moment_μB_per_formula_unit": 3.0}, "list_of_orders": [{"order": "spins opposed in all of the Np–Np pairs at 5.52 Å and half at 6.66 Å", "energy_meV_per_magnetic_atom": -0.4}, {"order": "spins opposed in none of the Np–Np pairs at 5.52 Å and all at 6.66 Å", "energy_meV_per_magnetic_atom": 0.0}, {"order": "parallel spins", "energy_meV_per_magnetic_atom": 0}, {"order": "spins opposed in half of the Np–Np pairs at 5.52 Å and half at 6.66 Å", "energy_meV_per_magnetic_atom": 0.1}]}, "structure": {"cell": {"a": 5.519, "c": 10.799}, "sites": [["Ca", "4d", 0, 0.5, 0.25], ["Np", "2a", 0, 0, 0], ["F", "16m", 0.2318, 0.2318, 0.1273]], "relaxed_in": "r²SCAN+U (U = 1 eV on Np)", "starting_structure": "a calculated one, made by putting other elements into a structure from the Materials Project or the Crystallography Open Database and relaxing it with the learned potential PET-OMat"}, "ground_state": {"method": "r²SCAN+U", "program": "dft", "energy_above_hull_meV_per_atom": 52}, "notes_on_the_results": {"notes": ["By their coarse meshes of k-points, the list's energies can be several meV off.", "The lowest orders that were compared lie within 1 meV per magnetic atom of each other, so in this method the crystal would order only below about 10 K, if at all, unless other pairs of spins couple more strongly.", "The magnetic order is undecided, since the lowest states are too close to rank with confidence. One of them has opposed spins and no net moment, and the values are for another.", "This is the lowest state found from five collinear starts. The list's distances and energies, per Np, are from rougher runs with fewer k-points, on the structure relaxed from parallel spins. With the full k-points, and relaxed only where that promised a gain, the best other state lies within 0.1 meV per Np of it. The list leaves out the state without moments, which lies at +3143.", "The electrons with a U may settle in several states, and this is the lowest that a search found in this cell."]}}